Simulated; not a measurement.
{"formula": "Ca2SnS4", "space_group": "Pnma", "property": "large polarons", "method": {"name": "r²SCAN+rVV10, by Fröhlich's model and Feynman's solution of it, from the band masses, the Born charges and the vibrations at Γ, with the response to a field in r²SCAN", "program": "dft", "known_error": "In our tests on six simple semiconductors and halides, the electrons' coupling lay within 20% of the value that follows from measurements in five (listed by Devreese, arXiv:cond-mat/0004497) and was half of it in CuCl (whose measured phonon we took from memory), and holes, edges of d or f bands and compounds of Pb, Bi or Po weren't tested."}, "notes": ["Spin–orbit coupling is left out. Where an edge is made of the levels of Sn, other than s levels, it can change that carrier's mass severalfold, and the other values change with the mass.", "Masses are in electron masses, at the polar phonons' energy from each band edge, and α is the Fröhlich coupling. The model leaves out short-range forces, which can trap a carrier whatever its α.", "Here k is in the reciprocal vectors of the cell that is given.", "The remaining notes are on the crystal's structure and ground state.", "The gap in r²SCAN+rVV10 is typically 20 to 30% too narrow, by our tests."], "values": {"electron_frohlich_coupling": null, "electron_polaron_binding_meV": null, "electron_polaron_mass_m_e": null, "hole_frohlich_coupling": 2.03, "hole_polaron_binding_meV": 82, "hole_polaron_mass_m_e": 1.9, "mean_longitudinal_polar_phonon_meV": 39}, "structure": {"cell": {"a": 13.862, "b": 8.155, "c": 6.542}, "sites": [["Ca", "4a", 0, 0, 0], ["Ca", "4c", 0.2284, 0.25, 0.4908], ["Sn", "4c", 0.4071, 0.25, 0.915], ["S", "4c", 0.0653, 0.25, 0.7393], ["S", "4c", 0.407, 0.25, 0.2766], ["S", "8d", 0.1695, 0.5212, 0.2485]], "relaxed_in": "r²SCAN+rVV10", "starting_structure": "a calculated one from the Materials Project"}, "ground_state": {"method": "r²SCAN+rVV10", "program": "dft", "energy_above_hull_meV_per_atom": 22, "magnetic_order": "none"}, "notes_on_the_results": {"notes": ["ε∞ is 4.40 and ε₀ is 8.04, and 1/ε∞ − 1/ε₀, as a mean over directions, is 0.103. The longitudinal polar modes that screen most lie between 32 and 49 meV.", "Electrons, at Γ: the conductivity mass is 0.42, and α uses ⟨√m⟩² = 0.53. Summed over the polar modes, α is 1.41, and with a mean phonon of 39 meV the length √(ħ/2mω) is 13.6 Å. The polaron is bound by 56.1 meV, and its mass is 0.54. The conductivity mass and the polaron's mass are unsure, since they depend on how the band is interpolated and averaged between the calculated directions. None of these numbers for the electrons counts as a value, since their band is so far from a parabola that the conductivity mass may be far too light, and since in r²SCAN+rVV10 another valley at a point near k = (0, 0, 0.45), or a flat stretch of the band, lies within 0.05 eV of their edge, and the model leaves that out.", "Holes, at Γ: the conductivity mass is 1.2, and α uses ⟨√m⟩² = 1.1, over 2 bands. Summed over the polar modes, α is 2.03, and with a mean phonon of 39 meV the length √(ħ/2mω) is 9.4 Å. The polaron is bound by 81.5 meV, and its mass is 1.9. With the band's anisotropy, the coupling adds to the polaron's mass, to first order, as α = 2.34 would in a round band. The bands' mixing, which is left out, would make the polaron heavier. By direction and band, the masses run from about 0.36 to 3.3 or more, so one mass stands for them only roughly.", "Each band within 0.12 eV of an edge is calculated out to 0.4 Å⁻¹ from it, and interpolated smoothly between the calculated directions. The conductivity mass is from the carriers' mean squared speed in those bands, by Boltzmann's weights. Their kT is set to two fifths of the phonons' energy, so that a parabolic band's current would be carried at that energy.", "For the coupling and the range of masses, a band is taken as a parabola in each direction, which understates α and the polaron's mass where it flattens further out. Where it doesn't reach the phonons' energy, the parabola is fitted where it comes nearest to that, and is rough. In the coupling, a split-off band counts by its Boltzmann factor at 300 K, or is left out if it's over 0.04 eV away and flat in some direction. A polaron's mass is the conductivity mass times the factor that Feynman's whole solution gives for the ellipsoid that best fits its band."]}, "run_times": {"this_property": ["r²SCAN+rVV10 finite-difference Γ-point phonons with their ground state (28 atoms, 24 k-points): 3.5 min on 16 vCPUs (AMD EPYC).", "r²SCAN DFPT permittivity and Born charges with their ground state (28 atoms, 24 k-points, further k-points of its own for the field's response): 71 s on 16 vCPUs (AMD EPYC).", "r²SCAN+rVV10 single point with band energies, 3 runs (28 atoms, 18 k-points): from 11 s (bands at 12 k-points) to 25 s (bands at 56 k-points) on 16 vCPUs (AMD EPYC), summing to 50 s.", "Together these used 89 vCPU-minutes."]}}